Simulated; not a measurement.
{"formula": "Ba2CuO2Se", "space_group": "P4/mmm", "property": "Bader charges", "method": {"name": "r²SCAN, with Bader's analysis of the density", "program": "our DFT code", "known_error": "In our tests on over 100 crystals, our DFT code's and VASP's mean charges of an element differed by 0.01 e in the median, and by about 0.3 e at most, in perchlorates, where our DFT code's match a calculation with all the electrons."}, "notes": ["A Bader charge is not an oxidation state: in a salt it's usually smaller, and in an alloy it also counts how the atoms share the space.", "Our own script averages the atoms' charges, and gives any maximum of the density on a bond between two like atoms of a non-metal or metalloid to those atoms.", "Electrons between the atoms, as in an electride, count as an atom's unless the density has a maximum there.", "The remaining notes are on the crystal's structure and ground state.", "r²SCAN binds monovalent Cu in oxides too weakly against divalent Cu and the metal, by about 0.1 eV for each Cu atom in our test against measurement. So it makes Cu₂O unstable against CuO and Cu, though the real one is stable.", "Without a U, r²SCAN can turn an insulating oxide or halide with moments into a metal."], "caution": "The crystal's structure or ground state is in some doubt; see the notes after the results.", "values": {"mean_charges_e": {"Ba": 1.47, "Cu": 0.99, "O": -1.27, "Se": -1.39}, "mean_basin_volumes_Å3": {"Ba": 23.9, "Cu": 12.0, "O": 12.7, "Se": 35.5}}, "structure": {"cell": {"a": 4.022, "c": 7.464}, "sites": [["Ba", "2g", 0, 0, 0.2479], ["Cu", "1c", 0.5, 0.5, 0], ["O", "2f", 0, 0.5, 0], ["Se", "1d", 0.5, 0.5, 0.5]], "relaxed_in": "r²SCAN", "starting_structure": "a calculated one from the Materials Project"}, "ground_state": {"method": "r²SCAN", "program": "our DFT code", "energy_above_hull_meV_per_atom": 18, "magnetic_order": "antiferromagnetic"}, "notes_on_the_results": {"notes": ["The remaining notes are on the crystal's structure and ground state.", "Only some starts reach its moments, and DFT often gives such a metal moments that the real one lacks, so this one's may not be real."]}, "run_times": {"this_property": ["Our DFT code, r²SCAN single point with Bader charges, 2 runs (12 atoms, 360 k-points, spin-polarised): 37 to 55 s each on 16 vCPUs (AMD EPYC)."]}}